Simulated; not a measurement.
{"material": "amorphous C₅₈Si₄₂ at 2.315 g/cm³", "family": "covalent amorphous films", "design": {"base": "Si", "second": "C", "second_percent": 58, "third": null, "third_percent": 0, "fourth": null, "fourth_percent": 0, "packing": 87}, "nominal_atomic_percent": {"C": 58.0, "Si": 42.0}, "method": "One cell of this glass, which learned potentials quenched from the melt and DFT then relaxed. One cell's values scatter about the glass's. Springs hindered gas molecules from forming while it was hot, and where there is Si they also hinder any O from bonding to C or H. The density is an input. So fast a quench leaves far more dangling bonds than a real film has, and the composition may really crystallise or unmix. VASP then calculated the cells in r²SCAN+rVV10 at one k-point, without spin. A cell counts as relaxed if no force is over 0.15 eV/Å. A learned potential proposes how the ions follow a strain or a field, and directions in which it slides are pinned. That can leave one cell's modulus a fifth too high. The moduli are Voigt's averages, an upper bound. Neighbours are counted within 0.4 Å of the sum of their covalent radii but not across four-membered rings, and their means are over the atoms other than hydrogen. The mean bond length averages each kind of bond's median, and leaves out bonds to hydrogen. The formation energy is from the elements' crystals and molecules, whose runs had their own cutoff and k-meshes, with no correction. The electrons' responses are plain r²SCAN's. The spectrum is of independent electrons on a finer mesh, with the empty bands raised by HSE06's shift. The index is at 633 nm, from ε∞ in a finite field, with that spectrum's dispersion. A defect's absorption can pull a cell's index below √ε∞.", "check_against_measurements": {"summary": "Against measurements on deposited films, at their measured densities, this method's mean error, and its root-mean-square error in a change, were: Young's modulus 15% high and 31% (9 cases, and 4 with no value); index 31% high and 76% (10 cases, and 7 with no value); dielectric constant κ 4% low and 23% (13 cases, and 1 with no value). Over amorphous materials of all sorts, they were 1% high and 2% for 50 bond lengths, and 1% high and 13% for 53 coordination numbers. The index did no better than predicting no change. No formation energy or thermal conductivity was compared.", "properties": {"Young's modulus": {"bar": "missed, with an error in a change of 31%, against a bar of 22% and 143% for predicting no change", "least_change_taken_as_resolved": "37%"}, "dielectric constant κ": {"bar": "missed, with an error in a change of 23%, against a bar of 15% and 40% for predicting no change", "least_change_taken_as_resolved": "27%"}, "mean bond length": {"bar": "missed, with an error in a change of 2.7% among films, against a bar of 2% and 22% for predicting no change", "least_change_taken_as_resolved": "4%"}, "mean coordination number": {"bar": "missed, with an error in a change of 13% (15% among films), against a bar of 10% and 69% for predicting no change", "least_change_taken_as_resolved": "17%"}}, "failed": {"refractive index": "an error in a change of 76%, against a bar of 3.5% and 18% for predicting no change"}}, "atoms_in_the_cell": {"C": 58, "Si": 42}, "density_g_per_cm3": 2.315, "youngs_modulus_gpa": 198.069, "mean_coordination": 3.74, "mean_bond_length_angstrom": 1.858, "formation_energy_ev_per_atom": 0.426, "pressure_gpa": -4.929, "bulk_modulus_gpa": 111.442, "shear_modulus_gpa": 82.27, "failures": [], "structure_from_the_learned_potential": {"cubic_cell_side_angstrom": 11.041, "positions_angstrom": {"C": [[10.152, 1.688, 8.401], [10.841, 10.563, 6.145], [8.781, 6.271, 8.796], [5.006, 6.598, 2.234], [1.638, 4.115, 10.954], [3.388, 9.012, 6.137], [10.128, 10.897, 5.037], [9.351, 5.931, 5.945], [9.706, 3.142, 0.279], [4.453, 8.382, 6.622], [0.472, 4.764, 8.093], [0.019, 7.899, 7.635], [3.314, 3.291, 8.89], [4.232, 8.314, 0.664], [9.891, 3.254, 5.799], [9.414, 5.598, 0.37], [7.912, 7.545, 2.76], [6.077, 4.671, 10.172], [1.943, 8.917, 1.871], [2.341, 9.394, 5.521], [3.231, 6.203, 9.287], [2.948, 7.48, 8.947], [5.916, 7.649, 9.427], [3.047, 6.334, 1.504], [7.673, 8.532, 6.972], [5.268, 1.646, 10.008], [6.936, 2.298, 1.414], [8.715, 4.284, 10.932], [3.212, 9.164, 0.994], [8.816, 4.512, 5.579], [3.767, 6.623, 2.821], [4.369, 6.801, 0.852], [1.143, 1.231, 10.518], [6.223, 3.004, 4.69], [0.515, 5.444, 2.126], [3.391, 7.17, 4.066], [6.387, 3.415, 7.444], [10.093, 10.486, 1.146], [7.323, 4.819, 2.394], [4.742, 1.166, 7.109], [8.969, 2.334, 3.308], [8.809, 8.773, 9.814], [0.86, 10.158, 8.973], [6.72, 10.154, 0.561], [7.384, 0.124, 8.739], [6.343, 6.259, 5.072], [0.425, 7.814, 10.768], [4.049, 1.322, 11.022], [4.508, 10.037, 9.391], [0.275, 8.183, 4.421], [1.4, 10.807, 10.309], [8.662, 7.908, 4.06], [9.416, 0.425, 0.285], [10.43, 5.426, 3.145], [9.412, 9.86, 2.179], [7.83, 0.925, 6.246], [7.607, 3.283, 8.145], [1.477, 1.876, 7.09]], "Si": [[6.524, 6.305, 3.14], [0.646, 9.641, 0.636], [4.479, 8.442, 8.473], [2.497, 2.424, 10.546], [8.832, 5.898, 2.098], [5.464, 0.418, 8.659], [10.175, 6.746, 4.441], [9.661, 7.135, 10.335], [9.795, 3.856, 4.04], [10.005, 9.344, 8.401], [7.916, 4.679, 9.327], [6.999, 4.055, 0.683], [3.274, 10.622, 10.682], [7.961, 10.29, 7.166], [6.844, 4.384, 5.683], [10.958, 4.49, 0.58], [8.827, 1.916, 1.436], [1.208, 8.267, 9.033], [0.435, 0.497, 7.662], [8.376, 1.62, 7.975], [0.073, 3.114, 7.324], [7.643, 7.765, 8.658], [3.172, 2.07, 7.499], [9.158, 1.514, 5.036], [0.615, 8.881, 6.11], [6.116, 1.908, 6.141], [5.198, 3.346, 9.128], [2.182, 4.718, 1.583], [1.349, 7.119, 1.249], [5.868, 1.071, 0.592], [5.538, 9.057, 10.644], [9.903, 9.349, 3.878], [4.717, 7.153, 5.313], [7.765, 9.215, 1.854], [8.115, 10.443, 10.322], [2.027, 4.705, 9.138], [2.039, 8.459, 3.848], [5.01, 6.172, 10.172], [10.29, 6.112, 7.601], [10.433, 1.707, 10.263], [7.915, 7.303, 5.668], [7.159, 3.055, 3.158]]}}, "structure_relaxed_by_dft": {"cubic_cell_side_angstrom": 11.041, "positions_angstrom": {"C": [[10.15, 1.676, 8.384], [10.82, 10.489, 6.18], [8.767, 6.252, 8.803], [5.019, 6.664, 2.233], [1.651, 4.095, 10.996], [3.417, 9.057, 6.182], [10.149, 10.877, 5.037], [9.377, 5.93, 5.953], [9.716, 3.132, 0.28], [4.482, 8.42, 6.649], [0.485, 4.755, 8.094], [0.006, 7.868, 7.63], [3.298, 3.263, 8.924], [4.208, 8.317, 0.637], [9.9, 3.222, 5.815], [9.422, 5.615, 0.37], [7.933, 7.562, 2.732], [6.08, 4.676, 10.185], [1.943, 8.913, 1.879], [2.337, 9.385, 5.572], [3.228, 6.189, 9.279], [2.955, 7.488, 8.948], [5.918, 7.656, 9.433], [3.09, 6.346, 1.527], [7.703, 8.536, 6.983], [5.267, 1.657, 10.035], [6.939, 2.304, 1.406], [8.718, 4.279, 10.934], [3.203, 9.178, 0.986], [8.826, 4.503, 5.565], [3.796, 6.672, 2.833], [4.374, 6.814, 0.829], [1.135, 1.217, 10.488], [6.188, 3.011, 4.649], [0.524, 5.491, 2.129], [3.406, 7.181, 4.105], [6.374, 3.374, 7.455], [10.063, 10.457, 1.112], [7.318, 4.826, 2.404], [4.753, 1.206, 7.12], [8.955, 2.322, 3.305], [8.806, 8.777, 9.794], [0.856, 10.153, 8.978], [6.717, 10.163, 0.575], [7.384, 0.153, 8.734], [6.355, 6.257, 5.085], [0.422, 7.821, 10.768], [4.049, 1.334, 0.012], [4.509, 10.069, 9.399], [0.316, 8.158, 4.387], [1.397, 10.803, 10.257], [8.692, 7.907, 4.061], [9.397, 0.434, 0.282], [10.406, 5.421, 3.134], [9.45, 9.878, 2.203], [7.817, 0.927, 6.211], [7.59, 3.267, 8.184], [1.469, 1.861, 7.085]], "Si": [[6.527, 6.329, 3.138], [0.636, 9.591, 0.595], [4.483, 8.468, 8.487], [2.512, 2.428, 10.536], [8.828, 5.892, 2.091], [5.47, 0.445, 8.681], [10.197, 6.732, 4.439], [9.646, 7.134, 10.328], [9.787, 3.853, 4.051], [9.962, 9.303, 8.329], [7.889, 4.677, 9.348], [7.001, 4.067, 0.699], [3.278, 10.628, 10.69], [7.888, 10.315, 7.13], [6.883, 4.374, 5.617], [10.952, 4.483, 0.572], [8.824, 1.917, 1.437], [1.208, 8.245, 9.018], [0.412, 0.482, 7.649], [8.383, 1.627, 7.924], [0.062, 3.096, 7.352], [7.639, 7.759, 8.672], [3.164, 2.065, 7.512], [9.183, 1.491, 5.022], [0.627, 8.824, 6.103], [6.128, 1.936, 6.118], [5.196, 3.35, 9.146], [2.174, 4.788, 1.558], [1.324, 7.138, 1.268], [5.868, 1.071, 0.606], [5.536, 9.074, 10.636], [9.944, 9.335, 3.898], [4.684, 7.093, 5.376], [7.76, 9.256, 1.885], [8.103, 10.448, 10.311], [2.037, 4.71, 9.142], [2.076, 8.475, 3.859], [4.992, 6.169, 10.15], [10.276, 6.089, 7.608], [10.413, 1.695, 10.23], [7.92, 7.295, 5.653], [7.154, 3.045, 3.141]]}}, "run_times": ["melt and quenches on learned NEPs in LAMMPS, and an anneal on PET-MAD-S 1.6, 6 runs (100 atoms): 2,524 to 6,556 s each on 4 vCPUs (AMD EPYC, Intel Xeon).", "r²SCAN+rVV10 relaxation in VASP, 6 runs (100 atoms): 642 to 1,335 s each on 16 vCPUs (AMD EPYC).", "r²SCAN response to a field in VASP, 4 runs (100 atoms): 822 to 2,438 s each on 16 vCPUs (AMD EPYC, Intel Xeon).", "r²SCAN response to a field in VASP (again, by damped steps, as the Born charges had missed their sum rule), 3 runs (100 atoms): 4,367 to 6,163 s each on 16 vCPUs (AMD EPYC).", "r²SCAN+rVV10 force constants in VASP, 4 runs (100 atoms): 587 to 755 s each on 16 vCPUs (AMD EPYC).", "r²SCAN+rVV10 elastic constants in VASP, 6 runs (100 atoms): 860 to 1,352 s each on 16 vCPUs (AMD EPYC).", "HSE06 levels in VASP, 4 runs (100 atoms): 78 to 129 s each on 16 vCPUs (AMD EPYC).", "r²SCAN optical spectrum in VASP, 4 runs (100 atoms): 385 to 578 s each on 16 vCPUs (AMD EPYC)."]}